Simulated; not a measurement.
{"formula": "ErFe4Al8", "space_group": "I4/mmm", "property": "surface energy and work function", "of": {"face": "(1 0 1)", "terminations": ["Al, with Fe2Al2 at 0.69 Å beneath it as cut", "Al, with ErFe2Al2 at 1.20 Å beneath it as cut"]}, "method": {"name": "r²SCAN on a slab", "program": "our DFT code", "known_error": "In our r²SCAN tests on four faces of Fe and Ni, work functions were 0.25 to 1.0 eV too low, and Fe's mean surface energy matched measurement; other magnets' are untested."}, "notes": ["The slab was started in the crystal's magnetic order, and no other was tried at the face.", "The surface stress is rough: in our test on one face of a metal, it went from 0.8 to 1.9 N/m with the mesh and the thickness.", "The moments are sizes, for each element's outermost atoms, however deep those lie. Each is within a sphere whose radius is about 0.4 of its atom's shortest bond, so a change in that bond at the face changes the value by that alone.", "The cut breaks 23.0 Al–Al (2.70 to 3.17 Å), 18.4 Fe–Al (2.52 to 2.63 Å), 11.5 Er–Al (2.96 to 3.15 Å), 4.6 Er–Fe (3.31 Å) and 4.6 Fe–Fe (2.50 Å) bonds per nm², for the two new faces together.", "The slab's two sides differ, so its energy and stress are their means, and any pair of numbers is in the order of the terminations.", "The slab is bare and stoichiometric. A learned potential (PET-OMat) chose its cut and starting positions, from which r²SCAN relaxed it, with its middle held. A reconstruction may have been missed, and no other thickness was tried.", "The remaining notes are on the crystal's structure and ground state.", "Er is calculated as trivalent, with its 4f electrons held in the core, so their moment and levels are left out. Its PAW file is pslibrary's, regenerated with an added f projector that was set by agreement with VASP.", "r²SCAN can give a metal moments that are too large, or that the real one lacks, and can choose the wrong order."], "structure": {"cell": {"a": 8.686, "c": 4.99}, "sites": [["Er", "2a", 0, 0, 0], ["Fe", "8f", 0.25, 0.25, 0.25], ["Al", "8i", 0.3409, 0, 0], ["Al", "8j", 0.2785, 0.5, 0]], "relaxed_in": "r²SCAN", "starting_structure": "a calculated one from the Materials Project", "slab": {"atoms": 39, "thickness_A": 13.0, "surface_cell": {"a": 6.63, "b": 6.63, "gamma": 81.9}}}, "values": {"mean_surface_energy_J_per_m2": 1.86, "work_function_eV": [4.27, 4.13], "mean_tensile_surface_stress_averaged_over_directions_N_per_m": 0.5, "outer_atoms_move_out_from_slab_middle_A": [{"Al": -0.22}, {"Al": -0.1}], "moment_within_spheres_of_topmost_atoms_μB": [{"Fe": 2.53}, {"Fe": 2.46}], "their_moment_within_spheres_in_the_crystal_μB": [{"Fe": 1.98}, {"Fe": 1.98}]}, "ground_state": {"method": "r²SCAN", "program": "our DFT code", "energy_above_hull_meV_per_atom": 0, "magnetic_order_without_4f_moments": "ferromagnetic"}, "notes_on_the_results": {"notes": ["Another cut of this face gives 1.88 J/m², as the mean of its two sides."]}, "run_times": {"this_property": ["The learned potential PET-OMat, first guess at the structure, which DFT may not use (13 atoms): 8 s on 4 vCPUs (AMD EPYC).", "The learned potential PET-OMat, screening and relaxations of candidate slabs, 3 runs (at most 96 atoms): from 45 s (1 face) to 2.9 min (12 faces) on 16 vCPUs (AMD EPYC), summing to 4.6 min.", "Our DFT code, r²SCAN relaxation in a fixed cell, 5 runs (spin-polarised, cell with vacuum): from 73 s (26 atoms, 64 k-points, 5 steps) to 3.5 min (39 atoms, 36 k-points, 6 steps) on 16 vCPUs (AMD EPYC), summing to 10 min.", "Our DFT code, r²SCAN single point, 9 runs (spin-polarised): from 18 s (13 atoms, 11×11×11 k-mesh) to 3.5 min (39 atoms, 81 k-points, cell with vacuum) on 16 vCPUs (AMD EPYC), summing to 16 min.", "Together these used 8.2 vCPU-hours.", "These runs were for 5 cuts of its faces together."]}}